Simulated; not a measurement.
{"formula": "KTlHfCl6", "space_group": "P-31c", "property": "electric field gradients and quadrupole couplings", "method": {"name": "r²SCAN+rVV10", "program": "dft", "known_error": "In our tests on 74 crystals, 83 quadrupole couplings of various elements lay typically 10% from the measured ones, and within 25% four times in five, though small ones can be far off."}, "notes": ["The gradients are for atoms at rest. Vzz is the tensor's principal value of largest size. A coupling is the size of eQVzz/h, for the isotope's tabulated quadrupole moment Q (Stone, IAEA, INDC(NDS)-0833, 2021).", "Spin–orbit coupling is left out, which can move the gradients at and beside Tl and Hf. In our tests it moved some heavy elements' by next to nothing, and Bi's in Bi₂Se₃ by over half.", "We haven't compared a gradient at Tl with measurement, so the known error doesn't cover it.", "The remaining notes are on the crystal's structure and ground state.", "The gap of a halide in r²SCAN+rVV10 is typically 25 to 35% too narrow, by our tests.", "With spin–orbit coupling a gap in r²SCAN+rVV10 is usually too narrow, so it needn't be nearer the real one than the gap without."], "structure": {"cell": {"a": 7.504, "c": 11.573}, "sites": [["K", "2c", "1/3", "2/3", 0.25], ["Tl", "2b", 0, 0, 0], ["Hf", "2d", "2/3", "1/3", 0.25], ["Cl", "12i", 0.064, 0.4008, 0.6279]], "relaxed_in": "r²SCAN+rVV10", "starting_structure": "a calculated one from the Alexandria database"}, "values": {"sites": {"K": {"Vzz_1e21_V_per_m2": 1.06, "asymmetry": 0.0, "isotope": "39K", "quadrupole_coupling_size_MHz": 1.54, "highest_NQR_line_MHz": 0.772}, "Tl": {"Vzz_1e21_V_per_m2": 4.98, "asymmetry": 0.0}, "Hf": {"Vzz_1e21_V_per_m2": 0.92, "asymmetry": 0.0, "isotope": "177Hf", "quadrupole_coupling_size_MHz": 74.7, "highest_NQR_line_MHz": 16.0}, "Cl": {"Vzz_1e21_V_per_m2": 6.85, "asymmetry": 0.3, "Vzz_axis": "towards a neighbouring Hf", "isotope": "35Cl", "quadrupole_coupling_size_MHz": 13.5, "highest_NQR_line_MHz": 6.87}}}, "ground_state": {"method": "r²SCAN+rVV10", "program": "dft", "energy_above_hull_meV_per_atom": 62, "magnetic_order": "none"}, "notes_on_the_results": {"notes": ["By Löwdin's projections, Cl's p orbital along the axis of Vzz holds 1.74 electrons, and the two across it 1.87 each on average. These counts move charge from anions to cations, so they compare only between sites with like neighbours, and to about 0.03 electron. In our tests an imbalance of under 0.2 electron followed the gradient poorly."]}, "run_times": {"this_property": ["r²SCAN+rVV10 single point with electric field gradients (18 atoms, 81 k-points): 13 s on 16 vCPUs (Intel Xeon).", "r²SCAN+rVV10 single point (18 atoms, 81 k-points): 11 s on 16 vCPUs (Intel Xeon).", "Together these used 6.4 vCPU-minutes."]}}